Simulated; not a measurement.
{"material": "amorphous Si₆₆Ca₃₄ oxynitride with 26% N", "nominal_atomic_percent": {"Ca": 13.77, "N": 15.47, "O": 44.03, "Si": 26.73}, "how_its_cells_were_made": "The learned potential PET-MAD-S 1.6 cooled 6 melts of about 103 atoms (starting temperature 3500 to 4200 K) at 78 to 92 K/ps, with its pressure corrected to DFT's, to 45% of their starting temperature, and then to 300 K in a few ps. VASP, in r²SCAN+rVV10 without spin, then relaxed each glass's atoms and volume at 0 K. Springs kept the hot anions from pairing. So fast a quench leaves more disorder than a real glass has, and the composition may really crystallise or unmix.", "cell": "Number 5 of 6. One cell's values scatter about the glass's.", "atoms_in_the_cell": {"Ca": 15, "N": 16, "O": 47, "Si": 28}, "structure": {"method": "A learned potential's quench, last relaxed in r²SCAN+rVV10 by our DFT code.", "cubic_cell_side_angstrom": 11.218, "positions_angstrom": {"Ca": [[3.23, 9.44, 0.26], [5.14, 5.91, 11.05], [10.05, 5.0, 4.67], [3.97, 4.81, 3.57], [2.87, 2.29, 1.47], [10.8, 7.18, 11.2], [8.74, 1.26, 10.6], [10.09, 2.56, 7.67], [7.14, 0.93, 7.33], [0.81, 8.39, 6.34], [4.76, 0.88, 9.93], [8.04, 6.28, 7.97], [4.21, 4.36, 7.97], [9.31, 9.63, 8.45], [2.53, 11.03, 3.87]], "N": [[10.81, 4.33, 2.28], [1.82, 2.25, 10.37], [6.82, 1.64, 1.96], [4.9, 9.49, 9.71], [1.66, 8.05, 10.24], [5.97, 4.44, 1.7], [6.34, 10.13, 2.25], [9.72, 9.65, 4.58], [7.1, 9.35, 5.2], [9.65, 1.8, 2.21], [4.88, 8.72, 4.28], [5.17, 0.29, 3.91], [6.11, 2.57, 10.75], [4.77, 7.82, 1.45], [7.23, 4.7, 6.26], [7.78, 3.42, 3.79]], "O": [[9.84, 8.04, 2.29], [4.39, 0.57, 1.08], [1.22, 6.41, 7.99], [8.73, 7.19, 4.5], [6.28, 4.83, 9.19], [3.54, 1.27, 5.93], [10.06, 6.23, 9.26], [1.26, 1.29, 2.6], [7.22, 7.81, 2.41], [2.42, 4.39, 2.07], [5.47, 2.42, 8.28], [1.56, 10.77, 10.1], [0.8, 8.65, 3.64], [6.99, 8.75, 0.0], [5.14, 9.43, 6.94], [1.95, 10.43, 5.93], [1.0, 4.92, 11.2], [0.37, 4.03, 8.88], [0.35, 9.44, 8.15], [9.22, 8.09, 6.78], [2.99, 9.47, 2.46], [9.14, 11.18, 6.68], [4.45, 5.0, 5.85], [6.03, 2.25, 5.57], [2.98, 7.04, 3.53], [0.97, 6.61, 1.94], [10.52, 3.0, 11.11], [6.04, 7.04, 6.33], [8.06, 2.61, 8.86], [10.74, 0.88, 4.52], [7.29, 10.85, 9.47], [3.47, 6.0, 9.43], [8.44, 5.63, 2.55], [3.99, 2.58, 3.68], [3.07, 8.2, 7.92], [3.51, 10.93, 8.08], [8.6, 2.38, 6.09], [10.66, 1.02, 9.32], [6.14, 5.67, 4.0], [10.33, 4.96, 6.92], [10.48, 9.27, 10.49], [8.32, 3.51, 0.87], [0.67, 6.31, 4.66], [10.78, 10.58, 2.31], [1.53, 1.21, 7.81], [8.17, 0.62, 4.15], [7.34, 8.31, 8.75]], "Si": [[8.12, 1.84, 3.06], [9.89, 3.31, 1.38], [1.33, 7.1, 3.46], [8.65, 8.6, 5.39], [9.42, 0.08, 5.11], [10.56, 9.25, 3.17], [5.95, 5.54, 5.65], [1.0, 4.96, 1.65], [6.61, 9.34, 9.72], [2.37, 7.12, 9.02], [11.07, 5.49, 8.24], [5.7, 8.5, 5.76], [4.7, 1.69, 4.8], [6.69, 3.08, 0.97], [4.15, 9.41, 8.22], [7.41, 3.25, 5.49], [0.68, 9.37, 9.71], [5.6, 0.46, 2.16], [7.05, 4.78, 2.94], [6.25, 8.64, 1.43], [6.04, 10.0, 3.93], [10.96, 0.92, 2.87], [8.56, 7.19, 2.89], [2.56, 0.33, 6.9], [6.56, 3.21, 9.26], [1.06, 1.01, 9.45], [0.71, 3.51, 10.4], [3.95, 8.25, 2.9]]}}, "density": {"method": "The volume that VASP's r²SCAN+rVV10 gave after the learned potential's quench.", "known_error": "It was 4% from the measured density (root mean square) in 45 oxide glasses and dense films.", "g_per_cm3": 2.78}, "thermal_conductivity": {"method": "Calculated by the harmonic theory of Allen and Feldman, in r²SCAN+rVV10 without spin, by our plane-wave PAW DFT code. That relaxed the cell's atoms again at its volume, to 0.003 eV/Å, and found its force constants by perturbation theory, at 500 eV and Γ. They were interpolated to 4×4×4 wavevectors, with the long-ranged forces of the Born charges. A mode's diffusivity sums its couplings to the others by the heat flux, and we gave that sum's delta function a Gaussian's standard deviation of 1.3 meV, which is four spacings of the lower half of the modes. The modes have Bose–Einstein statistics, and the structure is frozen at every temperature. Anharmonicity, the long free paths of sound waves, any electrons' heat and a film's interfaces are left out.", "known_error": "It usually reads low, and it failed its check on films. For about 55 bulk oxide glasses at room temperature, it gave a median 0.8 of the measured value, and 0.65 to 1.1 for eight in ten. About a quarter of those were measured as diffusivities, which we multiplied by our own heat capacities. For 19 oxide and nitride films the median was 0.8 too, but that range was 0.5 to 1.6, and it predicted the changes between one laboratory's films no better than assuming none. In–Zn and In–Ga–Zn oxides read 0.45 to 0.75, and no oxide of Hf or Zr could be checked. Other temperatures are nearly unchecked, and the cold values can be much lower still, as Si₃N₄'s was at 100 K.", "at_300_k_w_per_m_k": 0.839, "along_x_y_and_z_at_300_k_w_per_m_k": [0.787, 0.942, 0.788], "by_temperature_w_per_m_k": {"100 K": 0.421, "150 K": 0.588, "200 K": 0.7, "250 K": 0.78, "300 K": 0.839, "400 K": 0.918, "500 K": 0.967, "600 K": 0.998}}, "dielectric_response": {"method": "Perturbation theory in r²SCAN+rVV10 by our DFT code, on a shifted 2×2×2 mesh, with the ions' part from the harmonic modes at Γ. One soft mode can dominate that part in a cell.", "known_error": "These weren't themselves checked against measurements. In 356 oxide cells both constants were a median 2% above those of a method in VASP, whose static constant erred by about 25% against measured oxides. That one was 1.6 to 1.8 times too high for five of nine films with much La or Zr, and only 0.4 to 0.6 of the four highest measured constants, those of Nb₂O₅, SrTa₂O₆, LaLuO₃ and a bismuth borate.", "electronic_dielectric_constant": 2.9, "static_dielectric_constant": 9.66, "mean_born_charges_e": {"Ca": 2.39, "N": -2.14, "O": -1.85, "Si": 3.06}}, "run_times": ["r²SCAN+rVV10 relaxation, perturbation theory with a field and Allen–Feldman sums in our DFT code (106 atoms): 468 s on 16 vCPUs (AMD EPYC)."]}